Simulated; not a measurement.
{"formula": "AlUTiO6", "space_group": "P-31c", "property": "magnetic ground state among collinear orders", "method": {"name": "r²SCAN+U (U = 1 eV on uranium and 1.4 eV on Ti)", "program": "dft", "known_error": "On oxides and halides of Ce and uranium we have tested it on only two measured magnets, which are too few to give its error."}, "notes": ["The moments are spins alone, and a site's is that within a sphere whose radius is about 0.4 of its atom's shortest bond.", "The values with spin–orbit coupling rest on a further run, with no atom moved and the spins started along c. All the others leave it out. A small change in an actinide's spin doesn't show that the coupling matters little.", "The moments on uranium are the spins alone, without the orbital moment, which opposes the spin and is usually as large or larger. The real moments on uranium, and their order, may be quite different, or they may vanish.", "In our tests on UO₂, CeO₂ and CeF₃, the gap in r²SCAN+U was about 1 to 3 eV too narrow (against the measured gaps in Chen and Kaltsoyannis, J. Phys. Chem. C 126, 11426, 2022; Lukens et al., Chemical Science, 2023; and Itoh et al., Journal of Luminescence, 2009).", "With spin–orbit coupling a gap in r²SCAN+U is usually too narrow, so it needn't be nearer the real one than the gap without."], "caution": "Some of these results are doubtful; see the notes after them.", "values": {"magnetic_order": "antiferromagnetic", "kind_of_order_is_decided_in_this_method": true, "net_moment_μB_per_formula_unit": 0.0, "site_moments_μB": {"U": [0.93, -0.93]}, "with_spin_orbit": {"sizes_of_spin_moments_μB": {"U": 0.86}}, "without_it_on_the_same_k_points": {"sizes_of_spin_moments_μB": {"U": 0.93}}, "list_of_orders": [{"order": "the ground state's order (spins opposed in all of the U–U pairs at 4.70 Å and none at 4.98 Å)", "energy_meV_per_magnetic_atom": -1.1}, {"order": "spins opposed in half of the U–U pairs at 4.70 Å and none at 4.98 Å", "energy_meV_per_magnetic_atom": -0.6}, {"order": "spins opposed in none of the U–U pairs at 4.70 Å and 2/3 at 4.98 Å", "energy_meV_per_magnetic_atom": -0.5}, {"order": "spins opposed in half of the U–U pairs at 4.70 Å and 2/3 at 4.98 Å", "energy_meV_per_magnetic_atom": -0.3}, {"order": "parallel spins", "energy_meV_per_magnetic_atom": 0}]}, "structure": {"cell": {"a": 4.978, "c": 9.406}, "sites": [["Al", "2c", "1/3", "2/3", 0.25], ["U", "2b", 0, 0, 0], ["Ti", "2d", "2/3", "1/3", 0.25], ["O", "12i", 0.0081, 0.356, 0.1378]], "relaxed_in": "r²SCAN+U (U = 1 eV on uranium and 1.4 eV on Ti)", "starting_structure": "a calculated one from the Alexandria database"}, "ground_state": {"method": "r²SCAN+U", "program": "dft", "energy_above_hull_meV_per_atom": 5}, "notes_on_the_results": {"notes": ["By their coarse meshes of k-points, the list's energies can be several meV off.", "Spins are opposed in all of the U–U pairs at 4.70 Å and in none at 4.98 Å. The spins form alternating (001) layers, 4.7 Å apart.", "This is the lowest state found from eight collinear starts. The list's distances and energies, per U, are from rougher runs with fewer k-points, on the structure relaxed from parallel spins. With the full k-points, and relaxed only where that promised a gain, this state lies 1.1 meV per U below parallel spins. Relaxing this order promised next to no gain, so its structure is the one to which the parallel start relaxed. The list leaves out further states, from −0.2 up.", "The electrons with a U may settle in several states, and this is the lowest that a search found in this cell."]}}